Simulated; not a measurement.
{"formula": "Ag3SiF7", "space_group": "Cm", "property": "surface energy and band edges", "of": {"face": "(2 0 1)", "terminations": ["half a plane of Ag, with 2 F (out of 3 F) at 0.25 Å and AgSiF2 at 1.44 Å beneath it as cut", "F (out of 3 F), with 2 F at 0.17 Å, half a plane of Ag at 0.32 Å and AgSiF2 at 1.36 Å beneath it as cut"]}, "method": {"name": "r²SCAN on a slab", "program": "dft"}, "notes": ["The cut isn't flat, but goes round some atoms.", "The cut breaks 15.7 Ag–F (2.22 to 2.66 Å) bonds per nm², besides 8.7 Ag–F (2.77 to 3.00 Å) contacts, for the two new faces together.", "The slab's two sides differ, so its energy and stress are their means, and any pair of numbers is in the order of the terminations.", "The slab is bare and stoichiometric. A learned potential (PET-OMat) chose its cut.", "The remaining notes are on the crystal's structure and ground state.", "r²SCAN puts Cu's and Ag's filled d levels too high, so such a compound's gap is typically 1 to 2 eV too narrow, and can close."], "caution": "Some of these results are doubtful; see the notes after them.", "structure": {"cell": {"a": 7.152, "b": 7.198, "c": 5.945, "beta": 111.52}, "sites": [["Ag", "2a", 0, 0, 0], ["Ag", "4b", 0.0599, 0.2254, 0.4437], ["Si", "2a", 0.5027, 0, 0.9668], ["F", "2a", -0.0767, 0, 0.5881], ["F", "2a", 0.3993, 0, 0.1877], ["F", "2a", 0.6093, 0, 0.7573], ["F", "4b", 0.168, 0.3337, 0.1284], ["F", "4b", 0.3427, 0.1677, 0.8193]], "relaxed_in": "r²SCAN", "starting_structure": "a calculated one from the Alexandria database", "slab": {"atoms": 88, "thickness_A": 19.8, "surface_cell": {"a": 7.2, "b": 8.76, "gamma": 65.7}}}, "values": {"mean_surface_energy_J_per_m2": null, "ionisation_energy_eV": null, "electron_affinity_eV": null}, "ground_state": {"method": "r²SCAN", "program": "dft", "energy_above_hull_meV_per_atom": 26, "magnetic_order": "none"}, "notes_on_the_results": {"notes": ["As cut, the slab has an electric field inside, from a polar cut or from charge that passes between its sides, and it wasn't relaxed. Another termination of this face needn't have one. Such a field tilts a slab's levels, and makes its energy depend on its thickness. So its figures are unreliable, and none is given as a value.", "The remaining notes are on the crystal's structure and ground state.", "The crystal's relaxation moved far from the starting structure."], "on_the_method": {"known_error": "None applies, since it gives no value."}}, "run_times": {"this_property": ["The learned potential PET-OMat, first guess at the structure, which DFT may not use (11 atoms): 11 s on 4 vCPUs (AMD EPYC).", "The learned potential PET-OMat, screening and relaxations of candidate slabs, 6 runs (at most 128 atoms): from 2.1 min (1 face) to 7.6 min (13 faces) on 16 vCPUs, summing to 22 min.", "r²SCAN single point, 26 runs: from 22 s (66 atoms, 12 k-points, cell with vacuum) to 9.8 min (77 atoms, 72 k-points, cell with vacuum) on 16 vCPUs, summing to 78 min.", "r²SCAN single point, 7 runs: from 15 s (11 atoms, 80 k-points) to 46 s (44 atoms, 6 k-points, cell with vacuum) on 4 vCPUs (Intel Xeon), summing to 2.5 min.", "r²SCAN relaxation in a fixed cell, 2 runs (9 k-points, cell with vacuum): 62 s (44 atoms, 12 steps) and 97 s (66 atoms, 9 steps) on 16 vCPUs (Intel Xeon).", "r²SCAN single point with band energies (66 atoms, 12 k-points, bands at 29 k-points, cell with vacuum): 2.4 min on 16 vCPUs (Intel Xeon).", "r²SCAN single point with band energies, 2 runs (11 atoms, bands at 1 k-point): 11 s (45 k-points) and 14 s (75 k-points) on 4 vCPUs (Intel Xeon).", "HSE06 single point with band energies (11 atoms, 75 k-points, bands at 2 k-points): 26 s on 16 vCPUs (Intel Xeon).", "HSE06 single point (44 atoms, 6 k-points, cell with vacuum): 2.1 min on 16 vCPUs (Intel Xeon).", "Together these used 29 vCPU-hours.", "These runs were for 10 cuts of its faces together."]}}